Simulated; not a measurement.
{"formula": "V5GaSi2", "space_group": "I4/mcm", "property": "electric field gradients and quadrupole couplings", "method": {"name": "r²SCAN", "program": "dft", "known_error": "In our tests on 74 crystals, 83 quadrupole couplings of various elements lay typically 10% from the measured ones, and within 25% four times in five, though small ones can be far off."}, "notes": ["The gradients are for atoms at rest. Vzz is the tensor's principal value of largest size. A coupling is the size of eQVzz/h, for the isotope's tabulated quadrupole moment Q (Stone, IAEA, INDC(NDS)-0833, 2021). A site's number counts its element's sites in the structure's order."], "caution": "Some of these results are doubtful; see the notes after them.", "structure": {"cell": {"a": 6.225, "c": 10.977}, "sites": [["V", "4c", 0, 0, 0], ["V", "16l", 0.1646, 0.6646, 0.1503], ["Ga", "4a", 0, 0, 0.25], ["Si", "8h", 0.3673, 0.8673, 0]], "relaxed_in": "r²SCAN", "starting_structure": "a calculated one from the Alexandria database"}, "values": {"sites": {"V1": {"Vzz_1e21_V_per_m2": 2.35, "asymmetry": 0.0, "isotope": "51V", "quadrupole_coupling_size_MHz": 2.95, "highest_NQR_line_MHz": 0.633}, "V2": {"Vzz_1e21_V_per_m2": -2.36, "asymmetry": 0.33, "isotope": "51V", "quadrupole_coupling_size_MHz": 2.97, "highest_NQR_line_MHz": 0.63}, "Ga": {"Vzz_1e21_V_per_m2": 2.17, "asymmetry": 0.0, "Vzz_axis": "along c (towards a neighbouring V)", "isotope": "69Ga", "quadrupole_coupling_size_MHz": 8.98, "highest_NQR_line_MHz": 4.49}, "Si": {"Vzz_1e21_V_per_m2": 1.7, "asymmetry": 0.45}}}, "ground_state": {"method": "r²SCAN", "program": "dft", "energy_above_hull_meV_per_atom": 37, "magnetic_order": "none"}, "notes_on_the_results": {"notes": ["By Löwdin's projections, Ga's p orbital along the axis of Vzz holds 0.94 electrons, and the two across it 0.94 each on average. These counts move charge from anions to cations, so they compare only between sites with like neighbours, and to about 0.03 electron. In our tests an imbalance of under 0.2 electron followed the gradient poorly.", "At V1, V2 and Si, a coarser mesh of k-points may change the gradient by up to a quarter, or by 0.04 × 10²¹ V/m² where it is small."]}, "run_times": {"this_property": ["r²SCAN single point with electric field gradients (16 atoms, 800 k-points): 8 s on 16 vCPUs (AMD EPYC).", "r²SCAN single point with electric field gradients (16 atoms, 432 k-points): 30 s on 4 vCPUs (AMD EPYC).", "r²SCAN single point (16 atoms, 432 k-points): 47 s on 4 vCPUs (AMD EPYC).", "Together these used 7.3 vCPU-minutes."]}}